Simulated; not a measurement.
{"formula": "C26H42N4", "space_group": "P-1", "property": "electric field gradients and quadrupole couplings", "method": {"name": "r²SCAN+rVV10", "program": "dft", "known_error": "In our tests on 74 crystals, 83 quadrupole couplings of various elements lay typically 10% from the measured ones, and within 25% four times in five, though small ones can be far off."}, "notes": ["The gradients are for atoms at rest. Vzz is the tensor's principal value of largest size. A coupling is the size of eQVzz/h, for the isotope's tabulated quadrupole moment Q (Stone, IAEA, INDC(NDS)-0833, 2021). A site's number counts its element's sites in the structure's order.", "Our tests had no ²H, and no ¹⁴N in a molecule. Where water or a CH₃, NH₃ or NH₄ group turns, a measured coupling is an average, and can be far smaller.", "The remaining notes are on the crystal's structure and ground state.", "In a crystal of molecules, the gap in r²SCAN+rVV10 was typically 35 to 45% narrower than by G₀W₀ in our tests."], "caution": "Some of these results are doubtful; see the notes after them.", "structure": {"cell": {"a": 6.652, "b": 6.529, "c": 13.314, "alpha": 95.53, "beta": 97.83, "gamma": 103.08}, "sites": [["C", "2i", 0.0166, 0.5097, 0.197], ["C", "2i", 0.0833, 0.8198, 0.926], ["C", "2i", 0.0729, 0.3744, 0.4301], ["C", "2i", 0.1349, 0.6125, 0.5894], ["C", "2i", 0.1572, 0.6907, 0.843], ["C", "2i", 0.2584, 0.1351, 0.6754], ["C", "2i", 0.2043, 0.4845, 0.5179], ["C", "2i", 0.2791, 0.0444, 0.7768], ["C", "2i", 0.396, 0.0477, 0.6064], ["C", "2i", 0.3521, 0.6223, 0.8897], ["C", "2i", 0.3847, 1.0441, 0.245], ["C", "2i", 0.4647, 0.8667, 0.6557], ["C", "2i", 0.5123, 0.0938, 0.8224], ["H", "2i", 0.0436, 0.6082, 0.136], ["H", "2i", 0.0944, 0.091, 0.6389], ["H", "2i", 0.0243, 0.3964, 0.7402], ["H", "2i", 0.035, 0.7188, 0.9835], ["H", "2i", 0.0505, 0.1229, 0.1059], ["H", "2i", 0.1913, 0.115, 0.8281], ["H", "2i", 0.1622, 0.4676, 0.2249], ["H", "2i", 0.129, 0.276, 0.3756], ["H", "2i", 0.2062, 0.9556, 0.9649], ["H", "2i", 0.3053, 0.308, 0.6902], ["H", "2i", 0.309, 0.9893, 0.5295], ["H", "2i", 0.2376, 0.9524, 0.2626], ["H", "2i", 0.3103, 0.5156, 0.9461], ["H", "2i", 0.3495, 0.1759, 0.2072], ["H", "2i", 0.3629, 0.4653, 0.5332], ["H", "2i", 0.4124, 0.5376, 0.8307], ["H", "2i", 0.5344, 0.1698, 0.599], ["H", "2i", 0.4768, 0.7561, 0.9289], ["H", "2i", 0.4629, 0.2228, 0.396], ["H", "2i", 0.419, 0.7375, 0.1774], ["H", "2i", 0.5347, 0.0645, 0.9019], ["N", "2i", 0.1818, 0.8155, 0.7553], ["N", "2i", 0.2777, 0.7163, 0.6789]], "relaxed_in": "r²SCAN+rVV10", "starting_structure": "a measured one from the Crystallography Open Database"}, "values": {"sites": {"C1": {"Vzz_1e21_V_per_m2": 0.52, "asymmetry": 0.72}, "C2": {"Vzz_1e21_V_per_m2": 0.41, "asymmetry": 0.44}, "C3": {"Vzz_1e21_V_per_m2": 2.41, "asymmetry": 0.1}, "C4": {"Vzz_1e21_V_per_m2": -2.47, "asymmetry": 0.49}, "C5": {"Vzz_1e21_V_per_m2": 2.02, "asymmetry": 0.09}, "C6": {"Vzz_1e21_V_per_m2": -0.7, "asymmetry": 0.63}, "C7": {"Vzz_1e21_V_per_m2": 2.1, "asymmetry": 0.3}, "C8": {"Vzz_1e21_V_per_m2": 2.28, "asymmetry": 0.29}, "C9": {"Vzz_1e21_V_per_m2": -0.51, "asymmetry": 0.53}, "C10": {"Vzz_1e21_V_per_m2": 0.48, "asymmetry": 0.82}, "C11": {"Vzz_1e21_V_per_m2": -0.62, "asymmetry": 0.59}, "C12": {"Vzz_1e21_V_per_m2": 2.67, "asymmetry": 0.14}, "C13": {"Vzz_1e21_V_per_m2": 0.51, "asymmetry": 0.82}, "H1": {"Vzz_1e21_V_per_m2": 2.82, "asymmetry": 0.03, "isotope": "2H", "quadrupole_coupling_size_MHz": 0.195, "highest_NQR_line_MHz": 0.148}, "H2": {"Vzz_1e21_V_per_m2": 2.76, "asymmetry": 0.03, "isotope": "2H", "quadrupole_coupling_size_MHz": 0.19, "highest_NQR_line_MHz": 0.144}, "H3": {"Vzz_1e21_V_per_m2": 2.81, "asymmetry": 0.02, "isotope": "2H", "quadrupole_coupling_size_MHz": 0.194, "highest_NQR_line_MHz": 0.147}, "H4": {"Vzz_1e21_V_per_m2": 2.83, "asymmetry": 0.03, "isotope": "2H", "quadrupole_coupling_size_MHz": 0.195, "highest_NQR_line_MHz": 0.148}, "H5": {"Vzz_1e21_V_per_m2": 2.81, "asymmetry": 0.01, "isotope": "2H", "quadrupole_coupling_size_MHz": 0.194, "highest_NQR_line_MHz": 0.146}, "H6": {"Vzz_1e21_V_per_m2": 2.76, "asymmetry": 0.04, "isotope": "2H", "quadrupole_coupling_size_MHz": 0.19, "highest_NQR_line_MHz": 0.145}, "H7": {"Vzz_1e21_V_per_m2": 2.81, "asymmetry": 0.03, "isotope": "2H", "quadrupole_coupling_size_MHz": 0.194, "highest_NQR_line_MHz": 0.147}, "H8": {"Vzz_1e21_V_per_m2": 2.91, "asymmetry": 0.04, "isotope": "2H", "quadrupole_coupling_size_MHz": 0.201, "highest_NQR_line_MHz": 0.153}, "H9": {"Vzz_1e21_V_per_m2": 2.82, "asymmetry": 0.02, "isotope": "2H", "quadrupole_coupling_size_MHz": 0.195, "highest_NQR_line_MHz": 0.147}, "H10": {"Vzz_1e21_V_per_m2": 2.72, "asymmetry": 0.02, "isotope": "2H", "quadrupole_coupling_size_MHz": 0.188, "highest_NQR_line_MHz": 0.142}, "H11": {"Vzz_1e21_V_per_m2": 2.77, "asymmetry": 0.01, "isotope": "2H", "quadrupole_coupling_size_MHz": 0.192, "highest_NQR_line_MHz": 0.144}, "H12": {"Vzz_1e21_V_per_m2": 2.76, "asymmetry": 0.02, "isotope": "2H", "quadrupole_coupling_size_MHz": 0.191, "highest_NQR_line_MHz": 0.144}, "H13": {"Vzz_1e21_V_per_m2": 2.8, "asymmetry": 0.03, "isotope": "2H", "quadrupole_coupling_size_MHz": 0.193, "highest_NQR_line_MHz": 0.146}, "H14": {"Vzz_1e21_V_per_m2": 2.79, "asymmetry": 0.02, "isotope": "2H", "quadrupole_coupling_size_MHz": 0.193, "highest_NQR_line_MHz": 0.146}, "H15": {"Vzz_1e21_V_per_m2": 2.91, "asymmetry": 0.07, "isotope": "2H", "quadrupole_coupling_size_MHz": 0.201, "highest_NQR_line_MHz": 0.154}, "H16": {"Vzz_1e21_V_per_m2": 2.84, "asymmetry": 0.02, "isotope": "2H", "quadrupole_coupling_size_MHz": 0.196, "highest_NQR_line_MHz": 0.148}, "H17": {"Vzz_1e21_V_per_m2": 2.72, "asymmetry": 0.02, "isotope": "2H", "quadrupole_coupling_size_MHz": 0.188, "highest_NQR_line_MHz": 0.141}, "H18": {"Vzz_1e21_V_per_m2": 2.86, "asymmetry": 0.02, "isotope": "2H", "quadrupole_coupling_size_MHz": 0.197, "highest_NQR_line_MHz": 0.149}, "H19": {"Vzz_1e21_V_per_m2": 2.76, "asymmetry": 0.05, "isotope": "2H", "quadrupole_coupling_size_MHz": 0.191, "highest_NQR_line_MHz": 0.145}, "H20": {"Vzz_1e21_V_per_m2": 2.77, "asymmetry": 0.01, "isotope": "2H", "quadrupole_coupling_size_MHz": 0.192, "highest_NQR_line_MHz": 0.144}, "H21": {"Vzz_1e21_V_per_m2": 2.83, "asymmetry": 0.02, "isotope": "2H", "quadrupole_coupling_size_MHz": 0.196, "highest_NQR_line_MHz": 0.147}, "N1": {"Vzz_1e21_V_per_m2": -14.5, "asymmetry": 0.37, "Vzz_axis": "at 79° to its shortest bond (to N)", "isotope": "14N", "quadrupole_coupling_size_MHz": 7.17, "highest_NQR_line_MHz": 6.04}, "N2": {"Vzz_1e21_V_per_m2": -12.8, "asymmetry": 0.36, "Vzz_axis": "at 72° to its shortest bond (to C)", "isotope": "14N", "quadrupole_coupling_size_MHz": 6.34, "highest_NQR_line_MHz": 5.33}}}, "ground_state": {"method": "r²SCAN+rVV10", "program": "dft", "energy_above_hull_meV_per_atom": 138, "magnetic_order": "none"}, "notes_on_the_results": {"notes": ["By Löwdin's projections, N1's p orbital along the axis of Vzz holds 1.73 electrons, and the two across it 1.07 each on average; N2's p orbital along the axis of Vzz holds 1.68 electrons, and the two across it 1.09 each on average. These counts move charge from anions to cations, so they compare only between sites with like neighbours, and to about 0.03 electron. In our tests such counts followed large changes of a gradient, but not always those of about 10%.", "Where the asymmetry is near 1, Vzz's sign and axis say little.", "The remaining notes are on the crystal's structure and ground state.", "The crystal's relaxation moved far from the starting structure.", "Its volume ends 7% smaller and its cell's b ends 10% shorter than in the measured structure from which it began. The calculation leaves out thermal and zero-point expansion."]}, "run_times": {"this_property": ["r²SCAN+rVV10 single point with electric field gradients (72 atoms, 84 k-points): 29 s on 16 vCPUs (AMD EPYC).", "r²SCAN+rVV10 single point (72 atoms, 84 k-points): 35 s on 16 vCPUs (AMD EPYC).", "Together these used 17 vCPU-minutes."]}}